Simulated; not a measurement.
{"subject": "Ge with Sb on 0.463% of the Ge sites (2.0×10²⁰ cm⁻³)", "series": ["Dopants on 0.463% of the Ge sites of Ge (2.0×10²⁰ cm⁻³)", "Sb in Ge"], "host": {"name": "Ge", "space_group": "Fd-3m", "conventional_vectors_ang": {"a": [5.676, 0.0, 0.0], "b": [0.0, 5.676, 0.0], "c": [0.0, 0.0, 5.676]}, "about": "Its lattice was relaxed beforehand in our DFT code, with r²SCAN. Its conduction edge is taken at L, whose valleys hold nearly all of its electrons, though at this lattice most of these methods put the valley at Γ a little lower.", "conduction_edge_at": "L", "valence_edge_at": "Γ"}, "cell": {"about": "One neutral dopant in a periodic cell with the undoped lattice, so the dopants form an ordered array, all of them substitutional, with no pairs, clusters or compensating defects. It doesn't show whether so much can be dissolved, or how much of it would be active in a real sample. In particular, one neutral dopant can't form a negative DX centre by taking another's electron.", "formula": "Ge215Sb", "nearest_dopants_apart_ang": 17.0, "vectors_ang": [[17.029, 0.0, 0.0], [0.0, 17.029, 0.0], [0.0, 0.0, 17.029]]}, "structure": {"method": "r²SCAN in VASP 6.6.1 (our patched build), on a k-mesh of 3×3×3, through Γ, with our own optimiser. PBEsol first relaxed 6 starts with no symmetry in a cell of 64 atoms: the dopant on its site, with its neighbours moved out or in, with a bond broken in either of two ways, and shaken. r²SCAN then relaxed the lowest few there, each with the symmetry that it nearly had, and the best once more with no symmetry and a bond stretched. The lowest, and up to three others that might be lower at this concentration, were then relaxed in this cell. A form with less symmetry is taken only if it's lower by about 0.03 eV. In r²SCAN, a dopant whose valence differs from the replaced atom's began with a moment, and unless one is given lost it, or was lower without it. A hybrid's own relaxation, which wasn't run, might trap a carrier that this leaves free.", "site": "Ge site, beside 4 Ge", "point_group": "-43m", "keeps_the_site's_symmetry": true, "dopant's_move_ang": 0.0, "bonds_ang": ["Ge 2.634", "Ge 2.634", "Ge 2.634", "Ge 2.634"], "the_replaced_atom's_bonds_ang": ["Ge 2.458", "Ge 2.458", "Ge 2.458", "Ge 2.458"], "atoms_near_the_dopant_ang": ["Sb 0.000 0.000 0.000", "Ge -1.521 -1.521 -1.521", "Ge -1.521 1.521 1.521", "Ge 1.521 -1.521 1.521", "Ge 1.521 1.521 -1.521", "Ge 0.016 2.872 2.872", "Ge -0.016 2.872 -2.872", "Ge -0.016 -2.872 2.872", "Ge 0.016 -2.872 -2.872", "Ge 2.872 0.016 2.872", "Ge 2.872 -0.016 -2.872", "Ge 2.872 2.872 0.016", "Ge 2.872 -2.872 -0.016", "Ge -2.872 -0.016 2.872", "Ge -2.872 0.016 -2.872", "Ge -2.872 2.872 -0.016", "Ge -2.872 -2.872 0.016"]}, "lattice_strain": {"no_result": "It's left out, as this cell's k-mesh is too coarse. "}, "bands": {"method": "Each method is a self-consistent run in VASP 6.6.1 (our patched build) on the structure above, with a Gaussian smearing of 0.08 eV and no spin–orbit coupling. Our own script unfolds its orbitals by projecting them on the host's Bloch states. A doped cell's band edge is where most of the weight of the host's edge state has gone, so the dopant's own states may lie in the gap beyond it. Where the dopant splits degenerate states, an edge or valley is the mean of those that fold onto one k-point of the cell. Changes are from the same cell with no dopant, and an edge's own shift is against the mean potential at the cores of the host's atoms beyond the dopant's neighbours. A share on an atom is that of the weight within all the atoms' spheres. Carriers count as free where over half of their orbital (or 35%, if that gives a whole number of them) lies on the host's few states nearest the edge, or nearly all on its nearest dozen, and the edge itself holds some. Two filled orbitals that share one such state evenly count as one. The plane waves reach 330 eV, with the PAW files Ge_GW and Sb_GW. The undoped host's Fermi surface for that many carriers comes from fine k-meshes of its primitive cell, in the same method, at 0 K, and gives the rigid bands' values. The unfolded band's shift and slope at 2 pairs of k-points then give the values with the dopant, and those with the same carriers in a uniform background in its place. Those points lie away from the array's Bragg planes, on HSE06's surface for the nearest of 0.5, 1, 2 or 3 carriers in the cell. An ordered array also slows an orbital just by mixing in the host's states that it folds nearby, as a random alloy wouldn't. So the slope is divided by that which the same mixture of up to 14 of the nearest would have in the rigid bands. The Fermi level and the edges keep the array's repulsion between those states, except among nearly level ones, whose mean is taken. The optical mass is ne²/ε₀ωp², with ωp unscreened, so a measured plasma edge lies lower by about √ε∞. It has no enhancement by phonons. None of these functionals has the carriers' dynamical screening, which narrows a real doped crystal's gap, and only the hybrid has part of their exchange. The absorption edge is the lowest vertical transition that the carriers don't block, whether or not it's allowed, with no excitons or band tails. The band that holds no carriers is taken to shift as its edge does. The array folds host states near the conduction edge onto each other, and the dopant's self-consistent potential mixes them. The scattering potential is the root-mean-square matrix element between those that first become nearly level, about 0.03 eV from the edge and 1.11 Å⁻¹ apart, times the cell's volume. Where a second band is nearly level at the same wavevector, the mean includes the element with it too, which may be zero by symmetry. In the Born approximation the rate of scattering between them goes as its square. It isn't a mobility, and says nothing of scattering between other states. It's left out where the dopant mixes them strongly with further levels.", "known_error": "The masses missed our check against measured plasma energies: for 10 pairs of host and dopant, HSE06's median error was 32%, and the meta-GGAs' 19 to 34%. In HSE06, Mo in In₂O₃ got no mass, and counts as a miss. P in Ge was within 1%, Sn in In₂O₃ about 10% too light, C in GaAs 45% too heavy, and Nb in SrTiO₃ 65% too light. Two labs' masses for Al in ZnO themselves differ by a factor of 1.8. The rise of the absorption edge, or of the Fermi level over the valence edge, missed our check: for 10 donors in oxides and GaN, HSE06's was always above the measured one, by a median of 0.24 eV, or 82%, and the meta-GGAs' by 0.23 to 0.29 eV. It had the right order in 39 of the 41 pairs of one lab's samples that differ by over 0.05 eV. The gap's narrowing by carriers missed our check: for Si in β-Ga₂O₃ and Zn in GaAs, HSE06 gave only about 12% of that inferred from measurements, and the meta-GGAs about 5%. In our tests on F in ZnO and Al in Si, a cutoff of 620 eV with finer grids moved the meta-GGAs' change of gap, Fermi level and mass by at most 1%. For Al in 54 atoms of Si, a finer k-mesh moved HSE06's by 3%, 1% and under 1%. The array's shape matters. For 147 dopants in two shapes of cell, scaled to one concentration, r²SCAN's change of gap differed by a median of 0.012 eV (28% of it), and for one in ten by over 0.04 eV, or more than its own size. Between two shapes of cell, for 120 donors and acceptors in r²SCAN, the dopant's effect on the Fermi level differed by a median of 0.006 eV (2% of its depth), and for one in ten by over 0.04 eV (9%). Its effect on the mass differed by under 4% of the mass for nine in ten. ", "r²SCAN, a meta-GGA": {"k_mesh": "3×3×3, through Γ", "spin": "It was run without spin.", "outcome": "Each dopant gives 1 free electron to the host's conduction band, or 2.0×10²⁰ cm⁻³.", "undoped_gap_eV": 0.448, "gap_change_eV": -0.003, "conduction_edge": {"shift_eV": -0.02, "weight_kept_percent": 100, "on_the_dopant_percent": 0.9}, "valence_edge": {"shift_eV": -0.017, "weight_kept_percent": 100, "on_the_dopant_percent": 0.6}, "next_valleys": [{"band": "conduction", "at": "Γ", "from_the_edge_when_undoped_eV": -0.062, "change_eV": 0.007}, {"band": "conduction", "at": "0.81 of the way from Γ to X", "from_the_edge_when_undoped_eV": 0.346, "change_eV": -0.007}], "free_electrons": {"with_the_dopant": {"fermi_level_above_the_conduction_edge_eV": 0.21, "fermi_level_above_the_valence_edge_eV": 0.655, "absorption_edge's_rise_eV": 0.274, "optical_mass_in_electron_masses": 0.134, "unscreened_plasma_energy_eV": 1.44}, "undoped_in_a_uniform_background": {"gap_change_eV": -0.002, "fermi_level_above_the_conduction_edge_eV": 0.211, "absorption_edge's_rise_eV": 0.276, "optical_mass_in_electron_masses": 0.134, "unscreened_plasma_energy_eV": 1.44}, "undoped_with_rigid_bands": {"fermi_level_above_the_conduction_edge_eV": 0.211, "absorption_edge's_rise_eV": 0.278, "optical_mass_in_electron_masses": 0.134, "unscreened_plasma_energy_eV": 1.44, "states_at_the_fermi_level_per_eV_cm3": 1.6e+21}, "rigid_bands'_change_with_spin_orbit_coupling": {"fermi_level's_depth_eV": 0.0, "optical_mass_percent": 0}}, "band_at_the_fermi_surface": {"slope_over_the_undoped_band's": 1.0, "at_each_pair_of_k_points": [1.0, 1.0], "with_only_the_seven_nearest_put_down_to_the_array": 1.0, "with_the_array's_own_slowing": 1.0, "weight_kept_percent": 99, "on_the_dopant_percent": 1.0, "mostly_in_its_shell": "s", "on_the_replaced_atom_when_undoped_percent": 0.5}, "scattering_potential_for_electrons_eV_ang3": 16.0, "notes": ["In this method the undoped conduction band has another state 0.06 eV further into the gap than the edge that is followed, and so a narrower gap than is given."]}, "TASK, a meta-GGA made for band gaps": {"k_mesh": "3×3×3, through Γ", "spin": "It was run without spin.", "outcome": "Each dopant gives 1 free electron to the host's conduction band, or 2.0×10²⁰ cm⁻³.", "undoped_gap_eV": 0.785, "gap_change_eV": -0.006, "conduction_edge": {"shift_eV": -0.024, "weight_kept_percent": 100, "on_the_dopant_percent": 1.0}, "valence_edge": {"shift_eV": -0.018, "weight_kept_percent": 100, "on_the_dopant_percent": 0.6}, "next_valleys": [{"band": "conduction", "at": "Γ", "from_the_edge_when_undoped_eV": -0.077, "change_eV": 0.009}, {"band": "conduction", "at": "0.81 of the way from Γ to X", "from_the_edge_when_undoped_eV": 0.439, "change_eV": -0.009}], "free_electrons": {"with_the_dopant": {"fermi_level_above_the_conduction_edge_eV": 0.199, "fermi_level_above_the_valence_edge_eV": 0.978, "absorption_edge's_rise_eV": 0.279, "optical_mass_in_electron_masses": 0.139, "unscreened_plasma_energy_eV": 1.42}, "undoped_in_a_uniform_background": {"gap_change_eV": -0.004, "fermi_level_above_the_conduction_edge_eV": 0.2, "absorption_edge's_rise_eV": 0.282, "optical_mass_in_electron_masses": 0.138, "unscreened_plasma_energy_eV": 1.42}, "undoped_with_rigid_bands": {"fermi_level_above_the_conduction_edge_eV": 0.199, "absorption_edge's_rise_eV": 0.286, "optical_mass_in_electron_masses": 0.138, "unscreened_plasma_energy_eV": 1.42, "states_at_the_fermi_level_per_eV_cm3": 1.6e+21}}, "band_at_the_fermi_surface": {"slope_over_the_undoped_band's": 1.0, "at_each_pair_of_k_points": [1.0, 1.0], "with_only_the_seven_nearest_put_down_to_the_array": 1.0, "with_the_array's_own_slowing": 0.99, "weight_kept_percent": 99, "on_the_dopant_percent": 1.1, "mostly_in_its_shell": "s", "on_the_replaced_atom_when_undoped_percent": 0.5}, "scattering_potential_for_electrons_eV_ang3": 22.0, "notes": ["In this method the undoped conduction band has another state 0.08 eV further into the gap than the edge that is followed, and so a narrower gap than is given."]}, "LAK, a meta-GGA made for gaps and bonding": {"k_mesh": "3×3×3, through Γ", "spin": "It was run without spin.", "outcome": "Each dopant gives 1 free electron to the host's conduction band, or 2.0×10²⁰ cm⁻³.", "undoped_gap_eV": 0.754, "gap_change_eV": -0.007, "conduction_edge": {"shift_eV": -0.023, "weight_kept_percent": 100, "on_the_dopant_percent": 1.1}, "valence_edge": {"shift_eV": -0.016, "weight_kept_percent": 100, "on_the_dopant_percent": 0.6}, "next_valleys": [{"band": "conduction", "at": "Γ", "from_the_edge_when_undoped_eV": 0.032, "change_eV": 0.006}, {"band": "conduction", "at": "0.81 of the way from Γ to X", "from_the_edge_when_undoped_eV": 0.301, "change_eV": -0.006}], "free_electrons": {"with_the_dopant": {"fermi_level_above_the_conduction_edge_eV": 0.193, "fermi_level_above_the_valence_edge_eV": 0.941, "absorption_edge's_rise_eV": 0.158, "optical_mass_in_electron_masses": 0.151, "unscreened_plasma_energy_eV": 1.36}, "undoped_in_a_uniform_background": {"gap_change_eV": -0.003, "fermi_level_above_the_conduction_edge_eV": 0.194, "absorption_edge's_rise_eV": 0.163, "optical_mass_in_electron_masses": 0.15, "unscreened_plasma_energy_eV": 1.36}, "undoped_with_rigid_bands": {"fermi_level_above_the_conduction_edge_eV": 0.194, "absorption_edge's_rise_eV": 0.166, "optical_mass_in_electron_masses": 0.15, "unscreened_plasma_energy_eV": 1.36, "states_at_the_fermi_level_per_eV_cm3": 1.6e+21}}, "band_at_the_fermi_surface": {"slope_over_the_undoped_band's": 1.0, "at_each_pair_of_k_points": [1.0, 1.0], "with_only_the_seven_nearest_put_down_to_the_array": 0.99, "with_the_array's_own_slowing": 0.99, "weight_kept_percent": 99, "on_the_dopant_percent": 1.3, "mostly_in_its_shell": "s", "on_the_replaced_atom_when_undoped_percent": 0.5}, "scattering_potential_for_electrons_eV_ang3": 21.0}, "no_result": {"HSE06": "It wasn't run in this cell."}, "agreement": "The methods agree on the number of free carriers. At the undoped lattice the gap changes by no more than 0.01 eV in r²SCAN, TASK and LAK. Against the rigid bands', the optical mass changes by no more than 8% in r²SCAN, TASK and LAK."}, "run_times": ["PBEsol relaxation of a doped cell in VASP, 6 runs (64 atoms): 191 to 329 s each on 8 vCPUs (AMD EPYC).", "r²SCAN relaxation of a doped cell in VASP (64 atoms): 533 s on 16 vCPUs (AMD EPYC).", "r²SCAN relaxation of a doped cell in VASP, 2 runs (64 to 216 atoms): 916 to 2,352 s each on 32 vCPUs (AMD EPYC).", "r²SCAN bands of the doped cell in VASP (216 atoms): 2,438 s on 32 vCPUs (Intel Xeon).", "r²SCAN bands of the undoped cell in VASP (216 atoms): 1,289 s on 32 vCPUs (AMD EPYC).", "r²SCAN bands of the undoped cell with carriers in a uniform background in VASP (216 atoms): 2,366 s on 32 vCPUs (AMD EPYC).", "TASK bands of the doped cell in VASP (216 atoms): 2,076 s on 32 vCPUs (Intel Xeon).", "TASK bands of the undoped cell in VASP (216 atoms): 1,925 s on 32 vCPUs (AMD EPYC).", "TASK bands of the undoped cell with carriers in a uniform background in VASP (216 atoms): 2,578 s on 32 vCPUs (AMD EPYC).", "LAK bands of the doped cell in VASP (216 atoms): 2,135 s on 32 vCPUs (AMD EPYC).", "LAK bands of the undoped cell in VASP (216 atoms): 1,874 s on 32 vCPUs (Intel Xeon).", "LAK bands of the undoped cell with carriers in a uniform background in VASP (216 atoms): 1,687 s on 32 vCPUs (Intel Xeon).", "r²SCAN stress of the doped cell in VASP (216 atoms): 1,880 s on 32 vCPUs (Intel Xeon).", "r²SCAN stress of the undoped cell in VASP (216 atoms): 2,072 s on 32 vCPUs (AMD EPYC)."]}